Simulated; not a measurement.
{"formula": "Co2Mn3O8", "space_group": "Pmn2_1", "property": "Bader charges", "method": {"name": "r²SCAN+U (U = 2.3 eV on Co and 1.7 eV on Mn), with Bader's analysis of the density", "program": "our DFT code", "known_error": "In our tests on over 100 crystals, our DFT code's and VASP's mean charges of an element differed by 0.01 e in the median, and by about 0.3 e at most, in perchlorates, where our DFT code's match a calculation with all the electrons."}, "notes": ["Sites are numbered by element in the order of the structure's list, and are given only where an element's atoms differ by 0.05 e or more.", "A Bader charge is not an oxidation state: in a salt it's usually smaller, and in an alloy it also counts how the atoms share the space.", "Our own script averages the atoms' charges, and gives any maximum of the density on a bond between two like atoms of a non-metal or metalloid to those atoms.", "The remaining notes are on the crystal's structure and ground state.", "In our tests on oxides, the gap in r²SCAN with a U missed measured ones by 0.5 eV on average, and was about as often too wide as too narrow.", "r²SCAN+U can choose the wrong magnetic order, or give one to a crystal that really has none."], "structure": {"cell": {"a": 5.745, "b": 4.915, "c": 9.324}, "sites": [["Co", "2a", 0, 0.1712, 0], ["Co", "2a", 0, 0.173, 0.3958], ["Mn", "2a", 0, 0.8235, 0.6826], ["Mn", "4b", 0.2405, 0.6667, 0.1846], ["O", "2a", 0, 0.1582, 0.7901], ["O", "2a", 0, 0.493, 0.5771], ["O", "2a", 0, 0.5411, 0.0706], ["O", "2a", 0, 0.8099, 0.2929], ["O", "4b", 0.2216, 0.016, 0.5657], ["O", "4b", 0.237, 0.655, 0.7881]], "relaxed_in": "r²SCAN+U (U = 2.3 eV on Co and 1.7 eV on Mn)", "starting_structure": "a measured one from the Crystallography Open Database"}, "values": {"mean_charges_e": {"Co": 1.46, "Mn": 1.99, "O": -1.11}, "charges_of_unlike_sites_e": {"O1": -1.16, "O2": -1.11, "O3": -1.05, "O4": -1.08, "O5": -1.16, "O6": -1.09}, "mean_basin_volumes_Å3": {"Co": 9.9, "Mn": 6.6, "O": 11.5}}, "ground_state": {"method": "r²SCAN+U", "program": "our DFT code", "energy_above_hull_meV_per_atom": 0, "magnetic_order": "ferrimagnetic"}, "run_times": {"this_property": ["Our DFT code, r²SCAN+U single point with Bader charges (26 atoms, 144 k-points, spin-polarised): 68 s on 16 vCPUs (AMD EPYC)."]}}